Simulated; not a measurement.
{"formula": "Sr2SmCu2GaO7", "space_group": "Ima2", "property": "relaxed structure and formation energy", "method": {"name": "r²SCAN", "program": "our DFT code", "known_error": "On compounds of trivalent lanthanides with 4f in the core in our tests, it missed measured volumes by 1.5% and five formation enthalpies by 0.1 eV per atom on average. Its competing phases and elements may have used any of our builds. Put on one zero, their energies agreed within 0.13 meV per atom in nine of ten, but about one magnetic run in fifty ended in another state."}, "notes": ["A learned potential took the relaxation's first steps, and DFT finished it. No distortion of lower symmetry was looked for, except any that an order of spins or orbitals brings, so the crystal may be unstable against one.", "The hull is built from a list of measured and predicted phases of these elements, in the same method. Most of those were relaxed by a learned potential and then loosely by DFT, which in a few left the potential's cell as it was.", "A label such as O1 counts that element's sites, in the structure's order.", "Our list of phases has no other structure of this formula, so none was compared.", "Sm is calculated as trivalent, with its 4f electrons held in the core, so their moment and levels are left out. Its PAW file is pslibrary's, regenerated with an added f projector that was set by agreement with VASP.", "Holding 4f in the core leaves false steps in formation energy from one lanthanide to the next. In our tests against measurement, and relative to La₂O₃, the sesquioxides in plain r²SCAN are bound too weakly by 0.4 eV for each Pr, 0.25 for Nd and 0.1 for Sm, and too strongly by up to 0.1 for Tb to Er and 0.2 for Tm. Gd's and Lu's, with 4f in the valence, are 0.15 and 0.2 too weak on that scale. The steps are smaller in alloys. The energy above the hull mostly cancels these steps. A frozen 4f shell overstates the lanthanides' contraction. In our r²SCAN tests against measured cells, insulators' volumes were typically 2% too large with Pr or Nd and 1 to 2% too small with Dy to Tm, against 0.5% too large with Y, La or Lu. Sm's empty 4f level may really lie below the conduction band, and narrow the gap.", "r²SCAN can choose the wrong magnetic order, or give one to a crystal that really has none."], "caution": "Some of these results are doubtful; see the notes after them.", "structure": {"cell": {"a": 22.964, "b": 5.505, "c": 5.402}, "sites": [["Sr", "8c", 0.1517, 0.0165, 0], ["Sm", "4a", 0, 0, 0.003], ["Cu", "8c", 0.0737, 0.5009, 0.0033], ["Ga", "4b", 0.25, 0.5702, 0.9622], ["O", "4b", 0.25, 0.6208, 0.6146], ["O", "8c", 0.0644, 0.248, 0.2516], ["O", "8c", 0.0668, 0.7508, 0.7543], ["O", "8c", 0.1767, 0.0442, 0.5261]], "relaxed_in": "r²SCAN", "before_relaxation": {"source": "a calculated one from the Materials Project", "space_group": "Ima2", "cell": {"a": 23.214, "b": 5.572, "c": 5.453}, "sites": [["Sr", "8c", 0.1522, 0.0177, 0], ["Sm", "4a", 0, 0, 0.0023], ["Cu", "8c", 0.0738, 0.5011, 0.0028], ["Ga", "4b", 0.25, 0.5683, 0.9677], ["O", "4b", 0.25, 0.6214, 0.6189], ["O", "8c", 0.0635, 0.2485, 0.2518], ["O", "8c", 0.0666, 0.7496, 0.7527], ["O", "8c", 0.1772, 0.0494, 0.5327]]}}, "values": {"formation_energy_eV_per_atom": -2.35, "energy_above_hull_meV_per_atom": 0, "band_gap_eV": 0.45, "gap_is_direct": false, "least_direct_gap_eV": 1.11, "density_g_per_cm3": 6.17, "volume_Å3_per_atom": 13.13, "magnetic_order_without_4f_moments": "antiferromagnetic", "kind_of_order_is_decided_in_this_method": true, "net_moment_without_4f_moments_μB_per_formula_unit": 0.0, "dimensions_of_bonding": 3, "is_polar": true, "nearest_neighbours_Å": {"Ga–O": 1.83, "Cu–O": 1.93, "Sm–O": 2.42, "Sr–O": 2.46}, "neighbours": {"Sr": "9 O at 2.46 to 3.14 Å [1 more O at 3.76 Å]", "Sm": "8 O at 2.42 to 2.47 Å [SmO₈ cube]", "Cu": "5 O (4 at 1.93 to 1.95 and 1 at 2.38 Å) [CuO₅ square pyramid]", "Ga": "4 O (2 at 1.83, 1 at 1.89 and 1 at 1.90 Å) [GaO₄ tetrahedron, angles 103 to 134°]", "O1": "2 Ga at 1.89 and 1.90 Å (124° apart) and 2 Sr at 2.46 Å", "O2 and O3": "2 Cu at 1.93 to 1.95 Å (167 to 171° apart), 2 Sm at 2.42 to 2.47 Å and 2 Sr at 2.74 to 2.80 Å", "O4": "1 Ga at 1.83 Å, 1 Cu at 2.38 Å and 4 Sr at 2.49 to 3.14 Å"}, "shortest_distances_of_other_pairs_Å": {"Sm–Cu": 3.19, "Sr–Cu": 3.21, "Sr–Ga": 3.34, "Ga–Ga": 3.35, "Cu–Cu": 3.38, "Sr–Sm": 3.49, "Sr–Sr": 3.73, "Sm–Sm": 3.86}, "lowest_mixture_of_other_formulas": [{"formula": "SrCuO2", "space_group": "Cmcm", "share_of_atoms": 0.462, "formation_energy_eV_per_atom": -1.941, "structure_is_from": "the Materials Project"}, {"formula": "Sm3GaO6", "space_group": "Cmc2_1", "share_of_atoms": 0.256, "formation_energy_eV_per_atom": -3.369, "structure_is_from": "the Materials Project"}, {"formula": "Sr3Ga4O9", "space_group": "P-1", "share_of_atoms": 0.205, "formation_energy_eV_per_atom": -2.548, "structure_is_from": "the Materials Project"}, {"formula": "CuO", "space_group": "C2/c", "share_of_atoms": 0.077, "formation_energy_eV_per_atom": -0.771, "structure_is_from": "the Materials Project"}], "energy_above_that_mixture_meV_per_atom": -8}, "notes_on_the_results": {"notes": ["Through its 9 O, Sr shares faces with 4 Sr, 1 Sm and 4 Cu, edges with 2 Ga, and corners with 5 Sr, 4 Sm and 2 Ga. Through its 8 O, Sm shares faces with 2 Sr, edges with 4 Sm and 8 Cu, and corners with 8 Sr. Through its 5 O, Cu shares faces with 4 Sr, edges with 4 Sm, and corners with 4 Cu (Cu–O–Cu 167 to 171°) and 1 Ga. Through its 4 O, Ga shares edges with 4 Sr, and corners with 4 Sr, 2 Cu and 2 Ga (Ga–O–Ga 124°).", "The formation energy is relative to fcc Sr (ferromagnetic in r²SCAN, unlike the real metal; the moments lower that metal by about 8 meV per Sr atom), rhombohedral Sm, fcc Cu, α-Ga and O₂ molecules.", "The relaxed crystal is itself among the listed phases, one from the Materials Project, and the Materials Project or the COD lists a sample in its space group.", "The band gap is indirect, from the zone-boundary point k = (0.5, 0.5, 0) to the zone-boundary point k = (0, 0.5, 0.5). The least direct gap lies at the zone-boundary point k = (0, 0.5, 0.5). Here k is in the reciprocal axes of the conventional cell.", "Without a U, the gap in r²SCAN of a compound with moments on an open d shell can be several times too narrow."]}, "run_times": {"relaxation_and_ground_state": ["The learned potential PET-OMat, first guess at the structure, which DFT may not use (26 atoms): 11 s on 4 vCPUs (Intel Xeon).", "Our DFT code, r²SCAN single point, 4 runs (26 atoms): from 47 s (72 k-points, light settings) to 89 s (25 k-points, spin-polarised) on 4 vCPUs (AMD EPYC), summing to 4.6 min.", "Our DFT code, r²SCAN single point, 14 runs (spin-polarised): from 22 s (26 atoms, 72 k-points, light settings) to 81 s (26 atoms, 243 k-points) on 16 vCPUs (AMD EPYC), summing to 12 min.", "Our DFT code, r²SCAN relaxation, 4 runs (26 atoms, spin-polarised): from 50 s (64 k-points, 6 steps) to 1.9 min (147 k-points, 7 steps) on 16 vCPUs (AMD EPYC), summing to 5.2 min.", "Our DFT code, r²SCAN single point, 2 runs (spin-polarised, light settings): 99 s (52 atoms, 36 k-points) and 2.4 min (26 atoms, 72 k-points) on 16 vCPUs (AMD EPYC).", "Our DFT code, r²SCAN single point with band energies, 6 runs (26 atoms, 147 k-points, spin-polarised): from 54 s (bands at 15 k-points) to 2.5 min (bands at 155 k-points) on 16 vCPUs (AMD EPYC), summing to 8.9 min.", "Together these used 8.4 vCPU-hours."]}}